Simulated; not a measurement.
{"formula": "Tm2CdS4", "space_group": "Fd-3m", "property": "relaxed structure and ground state", "method": {"name": "r²SCAN+D3", "program": "our DFT code", "in_general": "The crystal is relaxed with density functional theory in our DFT code, a plane-wave PAW code, using r²SCAN+D3, with spin. That is r²SCAN, a meta-GGA functional, with the D3(BJ) correction for dispersion forces. DFT starts from a learned potential's guess (PET-MAD or PET-OMat) where that lies near the starting structure, and from the starting structure too where the guess goes far. A few collinear magnetic orders are tried wherever a moment survives, and the relaxation keeps the starting symmetry unless such an order lowers it. All this is at 0 K, for perfectly ordered crystals, without zero-point energy, spin–orbit coupling or a Hubbard U. D3 adds an attraction between pairs of atoms, whose strength goes by their elements and their numbers of neighbours. It is used with Becke–Johnson damping and without its three-body term. D4 has one, but its pair terms differ too, since they depend on charges and have other fitted numbers. In the binding between layers, chains or molecules, that difference outweighed the triples in about half of 38 crystals that we compared. For some elements the pairs' strength can change abruptly with the number of neighbours, which put steps of up to 75 meV per atom in the energies of their measured crystals as we scaled the cells. Such steps turned up with Cr, Mn, Fe, Co, Ni, Ge, Mo, Tc, Ru, Pd, In, Sn, W, Re, Tl and Pb, though seldom with some of them.", "caveats": ["Tm's empty 4f level may really lie below the conduction band, and narrow the gap.", "Holding 4f in the core leaves false steps in formation energy. Beyond La's own error against measurement, our sesquioxides in plain r²SCAN are bound too weakly by 0.4 eV for each Pr, 0.25 for Nd and 0.1 for Sm, and too strongly by up to 0.1 for Tb to Er and 0.2 for Tm.", "The steps are smaller in alloys. The energy above competing phases mostly cancels these steps. A frozen 4f shell overstates the lanthanides' contraction. In our r²SCAN tests against measured cells, insulators' volumes were typically 2% too large with Pr or Nd and 1 to 2% too small with Dy to Tm, against 0.5% too large with Y, La or Lu.", "Our PAW files hold the 4f electrons of Tm in the core, as those of a trivalent ion, so its 4f moments and levels are left out unless a method treats that shell by name."]}, "notes": ["Tm is calculated as trivalent, with its 4f electrons held in the core, so their moment and levels are left out. Its PAW file is pslibrary's, regenerated by Quantum ESPRESSO 7.5's atomic code with an added f projector that was set by agreement with VASP.", "Holding 4f in the core leaves false steps in formation energy. Beyond La's own error against measurement, our sesquioxides in plain r²SCAN are bound too weakly by 0.4 eV for each Pr, 0.25 for Nd and 0.1 for Sm, and too strongly by up to 0.1 for Tb to Er and 0.2 for Tm. Gd's and Lu's, with 4f in the valence, are 0.15 and 0.2 too weak on that scale. The steps are smaller in alloys. The energy above competing phases mostly cancels these steps. A frozen 4f shell overstates the lanthanides' contraction. In our r²SCAN tests against measured cells, insulators' volumes were typically 2% too large with Pr or Nd and 1 to 2% too small with Dy to Tm, against 0.5% too large with Y, La or Lu. Tm's empty 4f level may really lie below the conduction band, and narrow the gap."], "values": {"volume_Å3_per_atom": 24.17, "density_g_per_cm3": 5.68, "formation_energy_eV_per_atom": -1.976, "band_gap_eV": 1.6, "least_direct_gap_eV": 1.6, "magnetic_order_without_4f_moments": "none"}, "structure": {"origin_choice": 2, "cell": {"a": 11.062}, "sites": [["Tm", "16c", 0, 0, 0], ["Cd", "8b", 0.375, 0.375, 0.375], ["S", "32e", 0.2424, 0.2424, 0.2424]], "relaxed_in": "r²SCAN+D3", "starting_structure": "a calculated one from the Materials Project", "before_relaxation": {"space_group": "Fd-3m", "origin_choice": 2, "cell": {"a": 11.115}, "sites": [["Tm", "16c", 0, 0, 0], ["Cd", "8b", 0.375, 0.375, 0.375], ["S", "32e", 0.242, 0.242, 0.242]]}}, "notes_on_the_results": {"notes": ["Relaxed Tm₂CdS₄: space group Fd-3m, 14 atoms in the primitive cell, 24.17 Å³ per atom, 5.68 g/cm³", "Neighbours: Tm has 6 S at 2.68 Å [TmS₆ octahedron, angles 86 to 94°]. Cd has 4 S at 2.54 Å [CdS₄ tetrahedron]. S has 1 Cd at 2.54 Å and 3 Tm at 2.68 Å. The shortest Tm–Tm distance is 3.91 Å.", "Formation energy: −1.976 eV per atom, from hcp Tm (space group P6_3/mmc, with weak ferromagnetic 5d moments in r²SCAN+D3), hcp Cd (space group P6_3/mmc) and orthorhombic S₈ (space group Fddd).", "Magnetism: no moments survive from a start with parallel spins. Tm's 4f moment is left out, since its 4f electrons are held in the core.", "Band gap (r²SCAN+D3): 1.60 eV, direct, at Γ."]}, "run_times": {"this_calculation": ["The learned potential PET-OMat, first guess at the structure, which DFT may not use (14 atoms): 7 s on 4 vCPUs (AMD EPYC).", "Our DFT code, r²SCAN+D3 single point, 2 runs (14 atoms): 8 s (5×5×5 k-mesh) and 13 s (3×3×3 k-mesh, spin-polarised) on 4 vCPUs (AMD EPYC).", "Our DFT code, r²SCAN+D3 relaxation (14 atoms, 3×3×3 k-mesh, 5 steps): 8 s on 4 vCPUs (AMD EPYC).", "Our DFT code, r²SCAN+D3 single point with band energies, 2 runs (14 atoms, 3×3×3 k-mesh): 6 s (bands at 2 k-points) and 10 s (bands at 20 k-points) on 4 vCPUs (AMD EPYC).", "s-dftd3, D3 dispersion energies at several volumes (14 atoms): 1 s on 4 vCPUs (Intel Xeon).", "Together these used 3.5 vCPU-minutes."]}}